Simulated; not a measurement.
{"formula": "Pd3P2S8", "space_group": "P-3m1", "property": "the paramagnet's gap, local moments and mass enhancement, from its d electrons' repulsion", "method": {"name": "DFT+DMFT, starting from the crystal as relaxed in r²SCAN+rVV10", "program": "w2dynamics 1.1.5; Quantum ESPRESSO 7.5; TRIQS 4.0.2", "settings": {"double_counting": "fixed", "kelvin": 600, "anion_u": true}, "run_in": "r²SCAN+DMFT at 600 K with a fixed double counting", "by_quantity": ["band gap: r²SCAN+DMFT at 600 K with a fixed double counting, paramagnetic"], "in_general": "Dynamical mean-field theory solves open d shells' density–density repulsion by quantum Monte Carlo, without magnetic order, spin–orbit coupling or correlations between atoms. It starts from DFT, with a fixed U lowering anions' p levels. U is from linear response (±0.5 eV), and J 70% of the atom's. Gaps are mostly within 1 eV of measurement (Fe₂O₃'s is nearly doubled), γ within about threefold. Some Mott insulators stay metallic. Its bands are r²SCAN's, or PBEsol's if that loop fails, lets a d count run away or loses a high spin. In our tests its gaps on r²SCAN's and PBEsol's bands differed by up to about 0.8 eV, either way. On r²SCAN's its γ was lower in 9 of 10 metals, typically by 15%, and so further below measurement in 8. On r²SCAN's bands over a third of the high-spin oxides of Mn, Fe and Co didn't settle, and so got no values. On PBEsol's, the fluoride MnF₂'s gap is 2 to 4 eV too narrow. Quantum ESPRESSO gives the bands and U. TRIQS gives the orbitals and lattice sums, and w2dynamics the Monte Carlo, which TRIQS repeats. Our own scripts run the loop, fit the self-energy, and derive gaps, masses and γ.", "caveats": ["A broad band may give none, though it holds many states. The gap is found from a self-energy that is continued from imaginary frequencies, so gaps that differ by under about 0.4 eV may differ only by noise.", "Hund's coupling, the double counting and the use of a U on anions were chosen here to suit measured gaps, masses and heat capacities, perhaps including this crystal's."]}, "structure": {"cell": {"a": 6.882, "c": 7.242}, "sites": [["Pd", "3e", 0.5, 0, 0], ["P", "2d", "1/3", "2/3", 0.3333], ["S", "2d", "1/3", "2/3", 0.5972], ["S", "6i", 0.1794, 0.8206, 0.1872]], "relaxed_in": "r²SCAN+rVV10", "starting_structure": "a measured one from the Crystallography Open Database"}, "values": {"paramagnet's_state_by_DMFT_(insulator_semimetal_bad_metal_damped_metal_or_Fermi_liquid)": "insulator", "paramagnet's_gap_by_DMFT_in_eV": 1.9, "magnetic_ions'_share_of_the_states_at_the_poorer_edge_of_the_gap_by_DMFT_taken_as_0_if_there_is_no_gap_or_a_wide_band_sets_it_in_%": 0, "mass_enhancement_by_DMFT": null, "electronic_heat_capacity_coefficient_γ_by_DMFT_per_formula_unit_in_mJ/(mol_K²)": null, "paramagnet's_largest_lasting_local_moment_along_one_axis_by_DMFT_in_μB": 0, "largest_instantaneous_local_moment_along_one_axis_by_DMFT_in_μB": 0.81}, "notes_on_the_results": {"notes": ["DFT+DMFT of the paramagnet at 600 K, by w2dynamics and TRIQS on Quantum ESPRESSO's r²SCAN bands without spin (with a GGA's pseudopotentials). A fixed U, from linear response in other compounds, acts on the p shells: 2 eV on P and 3 eV on S. The d shells have U from linear response in PBEsol and J at 70% of the free atom's: 5.3 and 0.70 eV for Pd. The double counting is fixed at the bands' own d counts, which holds the shells near those, in place of the density's feedback.", "The paramagnet is an insulator, with a gap of 1.9 eV, where the bands have a gap of 1.7 eV. In their nearest 0.5 eV, the main bodies of states are 30% Pd d on the filled side and 36% Pd d on the empty one.", "Pd's d shell holds 9.16 electrons with its share of the bonds (9.10 in the bands), and that number fluctuates by ±0.66. Electrons in each orbital, lowest level first (x and y lie about along the site's four shortest bonds): dxy 1.97; mixed 1.97; mixed 1.98; dz² 1.98; dx²−y² 1.26.", "Pd's moment is 0.81 μB at any instant, as a root mean square along one axis, and 0.00 μB of that lasts rather than being screened. Its d states peak at about −3.2 and +1.3 eV from the middle of the gap. Peaks that lie over 1 eV away are rough, and may merge. A broad band may give none, though it holds many states. The gap is found from a self-energy that is continued from imaginary frequencies, so gaps that differ by under about 0.4 eV may differ only by noise."]}, "run_times": {"this_calculation": ["Quantum ESPRESSO, DFPT@PBEsol linear-response Hubbard U with its ground state (13 atoms, 1 perturbed atom, coarse k- and q-meshes): 82 s on 16 vCPUs (Intel Xeon)."]}}